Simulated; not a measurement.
{"formula": "BaCa2In6O12", "space_group": "P-6", "property": "infrared spectrum", "method": {"name": "r²SCAN, from the harmonic vibrations at Γ and the Born charges", "program": "dft", "known_error": "In our tests of r²SCAN on 200 measured infrared and Raman lines of 41 crystals, half of the frequencies were within 1.6% and nine in ten within 7%, soft ones worst, but no intensity was compared with a measurement."}, "notes": ["By symmetry, the optical modes are 12A′ + 6E″, seen in Raman spectra alone; 8A″, seen in infrared spectra alone; and 14E′, seen in both Raman and infrared spectra.", "Only a few kinds of bond are examined in naming a mode's motion, so it may also stretch others.", "The lines are at their harmonic, transverse frequencies. Stability away from Γ wasn't calculated. Intensities are areas, averaged over directions and for a mole of the formula as it's written. A relative one has the largest as 100, and is null where symmetry forbids the line. Brackets give the direction of the field that is absorbed. Only the main shares of the kinetic energy are given.", "The remaining notes are on the crystal's structure and ground state.", "The gap in r²SCAN is typically 20 to 30% too narrow, by our tests."], "caution": "Some of these results are doubtful; see the notes after them.", "structure": {"cell": {"a": 9.907, "c": 3.249}, "sites": [["Ba", "1a", 0, 0, 0], ["Ca", "1c", "1/3", "2/3", 0], ["Ca", "1f", "2/3", "1/3", 0.5], ["In", "3j", 0.005, 0.353, 0], ["In", "3k", 0.3525, 0.3483, 0.5], ["O", "3j", 0.1126, 0.8019, 0], ["O", "3j", 0.5316, 0.3975, 0], ["O", "3k", 0.1304, 0.5285, 0.5], ["O", "3k", 0.2859, 0.1017, 0.5]], "relaxed_in": "r²SCAN", "starting_structure": "a calculated one from the Alexandria database"}, "values": {"infrared_active_lines": 22, "strongest_line_cm-1": 350, "its_intensity_km_per_mol": 3398, "total_intensity_km_per_mol": 14217, "highest_polar_longitudinal_frequency_cm-1": 618, "lines": [{"frequency_cm-1": 47, "symmetry": "A″ (∥ c)", "relative_intensity": 0, "raman_active": false, "kinetic_energy": "Ba 87%"}, {"frequency_cm-1": 81, "symmetry": "E′ (⊥ c)", "relative_intensity": 1, "raman_active": true, "kinetic_energy": "In 44%, Ba 35%"}, {"frequency_cm-1": 91, "symmetry": "E″", "relative_intensity": null, "raman_active": true, "kinetic_energy": "In 90%"}, {"frequency_cm-1": 99, "symmetry": "E″", "relative_intensity": null, "raman_active": true, "kinetic_energy": "In 90%"}, {"frequency_cm-1": 105, "symmetry": "A′", "relative_intensity": null, "raman_active": true, "kinetic_energy": "In 89%"}, {"frequency_cm-1": 109, "symmetry": "A′", "relative_intensity": null, "raman_active": true, "kinetic_energy": "In 93%"}, {"frequency_cm-1": 116, "symmetry": "A″ (∥ c)", "relative_intensity": 0, "raman_active": false, "kinetic_energy": "In 91%"}, {"frequency_cm-1": 126, "symmetry": "E′ (⊥ c)", "relative_intensity": 4, "raman_active": true, "kinetic_energy": "In 65%, Ca 19%"}, {"frequency_cm-1": 135, "symmetry": "E′ (⊥ c)", "relative_intensity": 19, "raman_active": true, "kinetic_energy": "Ba 38%, In 28%, O 25%"}, {"frequency_cm-1": 146, "symmetry": "A″ (∥ c)", "relative_intensity": 0, "raman_active": false, "kinetic_energy": "Ca 78%"}, {"frequency_cm-1": 149, "symmetry": "A″ (∥ c)", "relative_intensity": 0, "raman_active": false, "kinetic_energy": "Ca 91%"}, {"frequency_cm-1": 186, "symmetry": "E′ (⊥ c)", "relative_intensity": 3, "raman_active": true, "kinetic_energy": "O 47%, In 36%"}, {"frequency_cm-1": 191, "symmetry": "A′", "relative_intensity": null, "raman_active": true, "kinetic_energy": "In 90%"}, {"frequency_cm-1": 203, "symmetry": "A′", "relative_intensity": null, "raman_active": true, "kinetic_energy": "In 66%, O 34%"}, {"frequency_cm-1": 220, "symmetry": "E′ (⊥ c)", "relative_intensity": 1, "raman_active": true, "kinetic_energy": "In 57%, Ca 26%, O 17%"}, {"frequency_cm-1": 228, "symmetry": "A′", "relative_intensity": null, "raman_active": true, "kinetic_energy": "O 81%, In 19%"}, {"frequency_cm-1": 251, "symmetry": "E′ (⊥ c)", "relative_intensity": 27, "raman_active": true, "kinetic_energy": "Ca 55%, In 28%, O 16%"}, {"frequency_cm-1": 277, "symmetry": "E′ (⊥ c)", "relative_intensity": 21, "raman_active": true, "kinetic_energy": "O 44%, In 30%, Ca 25%"}, {"frequency_cm-1": 282, "symmetry": "E′ (⊥ c)", "relative_intensity": 36, "raman_active": true, "kinetic_energy": "O 53%, In 25%, Ca 21%"}, {"frequency_cm-1": 284, "symmetry": "E″", "relative_intensity": null, "raman_active": true, "kinetic_energy": "O 97%", "motion": "stretches In–O"}, {"frequency_cm-1": 302, "symmetry": "A″ (∥ c)", "relative_intensity": 85, "raman_active": false, "kinetic_energy": "O 82%", "motion": "stretches In–O"}, {"frequency_cm-1": 340, "symmetry": "A″ (∥ c)", "relative_intensity": 11, "raman_active": false, "kinetic_energy": "O 94%", "motion": "stretches In–O"}, {"frequency_cm-1": 340, "symmetry": "E″", "relative_intensity": null, "raman_active": true, "kinetic_energy": "O 97%", "motion": "stretches In–O"}, {"frequency_cm-1": 350, "symmetry": "E′ (⊥ c)", "relative_intensity": 100, "raman_active": true, "kinetic_energy": "O 88%", "motion": "stretches In–O"}, {"frequency_cm-1": 360, "symmetry": "A′", "relative_intensity": null, "raman_active": true, "kinetic_energy": "O 98%", "motion": "stretches In–O"}, {"frequency_cm-1": 364, "symmetry": "A″ (∥ c)", "relative_intensity": 42, "raman_active": false, "kinetic_energy": "O 90%", "motion": "stretches In–O"}, {"frequency_cm-1": 373, "symmetry": "E″", "relative_intensity": null, "raman_active": true, "kinetic_energy": "O 94%", "motion": "stretches In–O"}, {"frequency_cm-1": 382, "symmetry": "A′", "relative_intensity": null, "raman_active": true, "kinetic_energy": "O 87%"}, {"frequency_cm-1": 383, "symmetry": "E′ (⊥ c)", "relative_intensity": 2, "raman_active": true, "kinetic_energy": "O 91%", "motion": "stretches In–O"}, {"frequency_cm-1": 396, "symmetry": "A′", "relative_intensity": null, "raman_active": true, "kinetic_energy": "O 92%", "motion": "stretches In–O"}, {"frequency_cm-1": 432, "symmetry": "E″", "relative_intensity": null, "raman_active": true, "kinetic_energy": "O 92%", "motion": "stretches In–O"}, {"frequency_cm-1": 439, "symmetry": "A″ (∥ c)", "relative_intensity": 8, "raman_active": false, "kinetic_energy": "O 93%", "motion": "stretches In–O"}, {"frequency_cm-1": 446, "symmetry": "E′ (⊥ c)", "relative_intensity": 50, "raman_active": true, "kinetic_energy": "O 95%", "motion": "stretches In–O"}, {"frequency_cm-1": 465, "symmetry": "A′", "relative_intensity": null, "raman_active": true, "kinetic_energy": "O 91%", "motion": "stretches In–O"}, {"frequency_cm-1": 492, "symmetry": "E′ (⊥ c)", "relative_intensity": 0, "raman_active": true, "kinetic_energy": "O 97%", "motion": "stretches In–O"}, {"frequency_cm-1": 518, "symmetry": "A′", "relative_intensity": null, "raman_active": true, "kinetic_energy": "O 92%", "motion": "stretches In–O"}, {"frequency_cm-1": 531, "symmetry": "A′", "relative_intensity": null, "raman_active": true, "kinetic_energy": "O 98%", "motion": "stretches In–O"}, {"frequency_cm-1": 550, "symmetry": "E′ (⊥ c)", "relative_intensity": 2, "raman_active": true, "kinetic_energy": "O 94%", "motion": "stretches In–O"}, {"frequency_cm-1": 595, "symmetry": "A′", "relative_intensity": null, "raman_active": true, "kinetic_energy": "O 99%", "motion": "stretches In–O"}, {"frequency_cm-1": 612, "symmetry": "E′ (⊥ c)", "relative_intensity": 2, "raman_active": true, "kinetic_energy": "O 94%", "motion": "stretches In–O"}]}, "ground_state": {"method": "r²SCAN", "program": "dft", "energy_above_hull_meV_per_atom": 0, "magnetic_order": "none"}, "notes_on_the_results": {"notes": ["The second strongest line, at 302 cm⁻¹, is 85% as strong as the strongest, so a small error could make them change places.", "The Born charges, as means over directions and each element's atoms, are 2.76 for Ba, 2.49 for Ca, 3.27 for In and −2.28 for O. A line's dipole needn't follow from the mean Born charges, since their principal values run from 2.07 to 3.11 for Ba."]}, "run_times": {"this_property": ["r²SCAN DFPT Γ-point phonons, permittivity and Born charges with their ground state (21 atoms, 81 k-points, further k-points of its own for the field's response): 3.1 min on 16 vCPUs (Intel Xeon)."]}}